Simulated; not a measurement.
{"property": "capture of carriers at a defect's level", "host": "α-Al₂O₃", "formula": "Al2O3", "space_group": "R-3c", "defect": "an interstitial W", "symbol": "W_i", "level": "(+6/+5)", "method": "Every value is calculated by DFT, and not measured, in our plane-wave PAW DFT code. Each is under its method's name: the screened hybrid HSE06; DD-r²SCAN, which is r²SCAN with a share of 1/ε∞ = 0.322 of unscreened exact exchange; the middle-range hybrid HISS; or plain r²SCAN, whose gap is too narrow. The cell has 190 sites, on r²SCAN's lattice, with one mean-value k-point and smooth cutoffs centred on 510 eV (HSE06 and HISS) and 540 eV (DD-r²SCAN and r²SCAN). Each charge's start came from a search of many sites, shapes and spins in r²SCAN and HSE06. HSE06 relaxed those starts. To find two states that a downhill path joins, one charge's structure is then given the other charge and relaxed. Each method relaxed both states at those spins, and followed each along the line through the minima, with closed shells kept unpolarised. Lower electronic states were searched for at both minima's structures, and not at the other points. The points take a looser SCF tolerance than the default, which moved a test's energy by under 0.2 meV. Where the carrier leaves its orbital on the defect, the difference of the two curves is extended as a straight line. Levels have Kumagai and Oba's correction (Phys. Rev. B 89, 195205), and count from that method's own band edges. The ions beyond the cell are added, as a second vibration that a point charge displaces, to the relaxation energies, Huang–Rhys factors, light, barriers and cross-sections. Cross-sections follow Alkauskas, Yan and Van de Walle (Phys. Rev. B 90, 075202), on each method's anharmonic curves. All take HSE06's electron–phonon coupling with the bands within 26 meV of the edge, uncorrected for the cell's charge, and a point charge's Sommerfeld factor at HSE06's harmonic mean mass. That analysis is by our own code. There is no spin–orbit coupling, dispersion term, vibrational entropy or narrowing of the gap by vibrations.", "lab_check": {"result": "This kind missed most of the marks that were set before it was compared with measurements. Only its levels passed. The figures are HSE06's, mostly for Si, Ge and GaN, and no gate oxide or silicon nitride was checked.", "levels": "Passed in HSE06 and DD-r²SCAN, and missed in the other two. 55 of 57 were found, and missed by 0.13 eV on average (10% of the gap), and by up to 0.67. DD-r²SCAN's missed by 0.13, HISS's by 0.18 and r²SCAN's by 0.28. Differences within a host missed by 0.14 eV, which is 90% of their mean size, though those over 0.2 eV had the right sign in 93% of pairs. The only three in oxides (Ga₂O₃ and ZnO) were all about 0.4 eV too shallow (34 to 71% of their depth). HSE06's gaps of GaN and AlN are 8% too narrow, and the other hybrids' 5 to 16% too wide. Oxides' gaps may be further off.", "relaxation_energies": "Missed. 20 were too large by 0.17 eV on average (53% of the measured mean), as an offset and not a factor, and the other hybrids' were larger still. In GaN about 0.07 eV of that comes from how the measured ones are defined. Changes within a host were good to 28%, and those over 0.1 eV had the right sign in 96% of pairs. Ten phonon energies were 37% too low, largely as they leave out the ions beyond the cell.", "light": "Missed. All 16 energies were too low, by 0.45 eV on average (17%; DD-r²SCAN's missed by 12% and HISS's by 11%) and by up to 1.3 in ZnO, though changes over 0.2 eV within a host all had the right sign. Ten widths in GaN were within 11% on average, but their order was unreliable.", "cross_sections": "Missed badly. 30 of 44 got a value. The 16 that release under three times their relaxation energy were off by a median factor of 10, and by up to 10⁵. The other 14 were off by a median factor of about 6,000, and by up to 10¹⁰ or more, nearly all too low, as were all 7 at attractive centres.", "barriers": "Missed. The cross-sections' own had a value for only 11, which missed by 0.02 eV on average, or as much as their size. Of the 16 classical barriers on the curves, 8 were under 0.1 eV, and the rest were 0.12 to 2.3 eV. So a high barrier or a small cross-section here doesn't show that the real capture is slow."}, "known_error": "A random sample, of 69 levels of 25 defects, was repeated in HSE06 in a cell about twice as large, at one k-point. In gaps over 2 eV the levels moved by 0.3% of the gap on average, the relaxation energies by 1.5% of their mean and the barriers by 5% of theirs. In narrower gaps those were 1.3%, 7% and 27%, the last mostly in a few cases. Cross-sections typically moved under twofold, but at worst by over 10⁵ (in Ge). By the later, fuller set of those repeats, about one in nine distances between the minima, and one in seven Huang–Rhys factors, moved by 10% or more. Searching 26 crossings in all coordinates changed their barriers by about 20% of their mean, and lowered 5 by over 0.1 eV. In a small cell, VASP's HSE06 repeated 172 sums of the two relaxation energies to 0.3% of their mean in the wider gaps, and to 0.5% in the narrower. In one more it ended in another electronic state, and was 55% higher. A barrier that rests on an extended curve is rough. Searching 47 defects again, with three times the random moves, found a state that was over 0.1 eV lower at 5 of their 154 stable charges (3%), all in oxides.", "definitions": "Q is the mass-weighted distance along the straight line from the higher charge's minimum (x = 0) to the lower's (x = 1). A charge's relaxation energy is its energy at the other's structure above its own minimum. Its phonon energy is from the cell's curvature along Q about that minimum, and its Huang–Rhys factor counts the phonons in its relaxation. A barrier on the curves is the least classical energy at which the two states meet, with the carrier at its band's edge. Tunnelling or a crossing off the line can make a real activation energy far lower, and a repulsive centre's field adds to it. Marcus's is (released − λ)²/4λ, for the mean relaxation energy λ, where the two are within twofold. A capture is inverted if it releases more than the final charge's relaxation energy. Light's energies are vertical ones, between the level and that band's edge. They're given where they lie in the gap and both charges keep the carrier on the defect, and don't show that it glows. A width is at half height, for a Gaussian. It takes one vibration along the line for all those in the cell, and so is narrower than they would give wherever soft and stiff ones both take part. A cross-section is for direct capture by many phonons alone, into one final structure, and is the coefficient over √(3kT/m), with the density-of-states mass. It leaves out capture through excited or hydrogen-like states, other vibrations, Auger capture and light, so a real one can be far larger. The carrier is taken to be in its band, though many oxides trap holes by themselves. A host's atom between the sites, with an empty site beside it, has sometimes just swung aside by about 1 Å, with its bonds whole. A small v is a vacancy.", "notes_with_values_in_HSE06_unless_they_name_another_method": ["Some of these results are doubtful; see the notes after them."], "band_gap_eV": {"HSE06": 8.11, "DD-r²SCAN": 10.15, "HISS": 9.45, "r²SCAN": 7.15}, "level_above_valence_band_eV": {"HSE06": 0.23, "DD-r²SCAN": 1.03, "HISS": 0.65, "r²SCAN": -0.46}, "distance_between_the_minima_u½Å": {"HSE06": 1.09, "DD-r²SCAN": 1.12, "HISS": 1.09, "r²SCAN": 1.1}, "longest_move_of_an_atom_Å": {"HSE06": 0.07, "DD-r²SCAN": 0.07, "HISS": 0.07, "r²SCAN": 0.07}, "part_of_each_relaxation_energy_from_ions_beyond_the_cell_eV": 0.39, "states": [{"charge": 6, "net_spin_μB": 0, "structure_in_HSE06": "One W lies between the sites, with 6 O at 1.88 Å.", "relaxation_energy_eV": {"HSE06": 1.14, "DD-r²SCAN": 1.24, "HISS": 1.23, "r²SCAN": 1.06}, "phonon_energy_meV": {"HSE06": 74, "DD-r²SCAN": 76, "HISS": 78, "r²SCAN": 70}, "Huang_Rhys_factor": {"HSE06": 14.0, "DD-r²SCAN": 15.0, "HISS": 14.0, "r²SCAN": 13.0}}, {"charge": 5, "net_spin_μB": 1, "structure_in_HSE06": "One W lies between the sites, with 6 O at 1.92 Å and 2 Al at 2.43 Å.", "relaxation_energy_eV": {"HSE06": 1.17, "DD-r²SCAN": 1.26, "HISS": 1.25, "r²SCAN": 1.12}, "phonon_energy_meV": {"HSE06": 74, "DD-r²SCAN": 76, "HISS": 77, "r²SCAN": 71}, "Huang_Rhys_factor": {"HSE06": 14.0, "DD-r²SCAN": 15.0, "HISS": 15.0, "r²SCAN": 14.0}}], "electron_capture": {"reaction": "W_i(+6) + e⁻ → W_i(+5)", "centre": "attractive", "energy_released_eV": {"HSE06": 7.88, "DD-r²SCAN": 9.12, "HISS": 8.79, "r²SCAN": 7.61}, "barrier_on_the_curves_eV": {"HSE06": "over 2.5", "DD-r²SCAN": "over 2.5", "HISS": "over 2.5", "r²SCAN": "over 2.5"}, "Marcus's_barrier_eV": {"HSE06": "over 2.5", "DD-r²SCAN": "over 2.5", "HISS": "over 2.5", "r²SCAN": "over 2.5"}, "emitted_light_eV": {"HSE06": 6.71, "DD-r²SCAN": 7.86, "HISS": 7.55, "r²SCAN": 6.49}, "its_width_at_0_K_eV": {"HSE06": 0.75, "DD-r²SCAN": 0.78, "HISS": 0.78, "r²SCAN": 0.73}, "doubts_on_the_cross_section": "In HSE06 the capture releases over three times its relaxation energy, where one vibration gives far too little, and other routes usually take over. An attractive centre often captures much faster through its hydrogen-like states.", "direct_multiphonon_cross_section_at_300_K_cm²": {"HSE06": "under 1e-24", "DD-r²SCAN": "under 1e-24", "HISS": "under 1e-24", "r²SCAN": "under 1e-24"}, "in_HSE06": {"coupling_eV_per_u½Å": 0.15, "coupling_taken_at": "W_i(+5)", "Sommerfeld_factor_at_300_K": 60.0}}, "hole_capture": {"reaction": "W_i(+5) + h⁺ → W_i(+6)", "centre": "repulsive", "energy_released_eV": {"HSE06": 0.23, "DD-r²SCAN": 1.03, "HISS": 0.65, "r²SCAN": -0.46}, "barrier_on_the_curves_eV": {"DD-r²SCAN": 0.01, "HISS": 0.07}, "Marcus's_barrier_eV": {"HSE06": 0.19, "DD-r²SCAN": 0.01, "HISS": 0.07, "r²SCAN": 0.55}, "absorbed_light_that_frees_the_carrier_eV": {"HSE06": 1.4, "DD-r²SCAN": 2.29, "HISS": 1.9, "r²SCAN": 0.66}, "doubts_on_the_cross_section": "The coupling along the line is very weak, as it is where symmetry forbids it, so other vibrations, or a band just past the edge, may carry the capture. A point charge overstates the repulsion of so heavy or weakly screened a carrier.", "direct_multiphonon_cross_section_at_300_K_cm²": {"HSE06": "under 1e-24", "DD-r²SCAN": "under 1e-24", "HISS": "under 1e-24", "r²SCAN": "under 1e-24"}, "in_HSE06": {"coupling_eV_per_u½Å": 0.0003, "coupling_taken_at": "W_i(+6)", "Sommerfeld_factor_at_300_K": 1.1e-11}}, "agreement_between_methods": {"the_level_lies": {"in the gap's lower half": "HSE06, DD-r²SCAN and HISS", "outside the gap": "r²SCAN"}, "the_lower_barrier_on_the_curves_is": {"the hole's": "HSE06, DD-r²SCAN, HISS and r²SCAN"}, "the_electron's_capture_is": {"inverted": "HSE06, DD-r²SCAN, HISS and r²SCAN"}, "the_hole's_capture_is": {"not inverted": "HSE06, DD-r²SCAN, HISS and r²SCAN"}, "range_of_λ_among_the_hybrids_as_percent_of_its_mean": 8}, "atoms_in_HSE06": {"orbital_that_takes_the_carrier": "By Löwdin's projections at x = 0.5 and one k-point, which can make like atoms differ, it has 58% on W1 (mostly d), 6% on O1 (mostly p), 6% on O4 (mostly p), 6% on O5 (mostly p), 6% on O3 (mostly p) and 6% on O2 (mostly p), and 0% on the half of the atoms that is furthest from the defect.", "bonds_and_near_distances_that_change_most_Å_from_+6_to_+5": ["O5–Al4 2.291 → 2.215", "O4–Al1 2.291 → 2.214", "O6–Al5 2.291 → 2.214", "Al2–O1 2.291 → 2.215", "Al3–O2 2.291 → 2.215", "O3–Al6 2.291 → 2.215"], "columns": "atom | place at x = 0, in Å from the defect's middle | move to x = 1, in Å | moments at x = 0 and 1, in μB | Bader charges likewise", "nearest_atoms": ["W1 | 0.00 0.00 0.00 | 0.00 0.00 0.00 | 0.00 0.58 | 3.10 2.68", "O1 | -0.72 1.34 1.11 | -0.06 0.04 -0.01 | 0.00 0.05 | -1.43 -1.49", "O2 | 0.72 -1.34 -1.11 | 0.06 -0.04 0.01 | 0.00 0.05 | -1.43 -1.49", "O3 | -0.80 -1.29 1.11 | -0.01 -0.07 -0.01 | 0.00 0.05 | -1.43 -1.49", "O4 | 0.80 1.29 -1.11 | 0.01 0.07 0.01 | 0.00 0.05 | -1.43 -1.49", "O5 | 1.52 -0.04 1.11 | 0.07 0.03 -0.01 | 0.00 0.05 | -1.43 -1.49", "O6 | -1.52 0.04 -1.11 | -0.06 -0.03 0.01 | 0.00 0.05 | -1.43 -1.49", "Al1 | 0.05 2.97 0.26 | -0.01 -0.03 -0.01 | 0.00 0.01 | 2.58 2.59", "Al2 | -2.55 1.53 -0.26 | 0.02 -0.02 0.01 | 0.00 0.01 | 2.58 2.59", "Al3 | 2.55 -1.53 0.26 | -0.02 0.02 -0.01 | 0.00 0.01 | 2.58 2.59", "Al4 | 2.60 1.44 -0.26 | -0.02 -0.01 0.01 | 0.00 0.01 | 2.58 2.59", "Al5 | -2.60 -1.44 0.26 | 0.02 0.01 -0.01 | 0.00 0.01 | 2.58 2.59", "Al6 | -0.05 -2.97 -0.26 | 0.01 0.03 0.01 | 0.00 0.01 | 2.58 2.59"]}, "curves_in_HSE06": {"columns": "x | Q in u½Å | the cell's energy in eV above its own minimum, of W_i(+6) | of W_i(+5). Brackets mark a point that the curve leaves out, as one charge's electrons are changing their state there or before it, and a dash one that wasn't obtained.", "points": ["-1.80 | -1.97 | 2.603 | 6.092", "-1.33 | -1.45 | 1.403 | 4.212", "-0.88 | -0.96 | 0.604 | 2.734", "-0.43 | -0.47 | 0.143 | 1.586", "0.00 | 0.00 | 0.000 | 0.778", "0.25 | 0.27 | 0.048 | 0.438", "0.50 | 0.55 | 0.190 | 0.194", "0.75 | 0.82 | 0.425 | 0.049", "1.00 | 1.09 | 0.750 | 0.000", "1.42 | 1.55 | 1.494 | 0.140", "1.88 | 2.05 | 2.525 | 0.599", "2.35 | 2.56 | (3.669) | 1.397", "2.85 | 3.11 | (4.817) | 2.591"]}, "host_crystal": {"primitive_cell_Å": ["-4.7596 0.0000 0.0000", "2.3798 -4.1219 0.0000", "-2.3798 1.3740 4.3321"], "supercell_matrix": [[-2, -3, -1], [0, 2, -1], [3, 0, -1]], "nearest_image_Å": 12.7, "means_over_directions_in_r²SCAN": {"optical_permittivity": 3.1, "static_permittivity": 10.1, "mean_longitudinal_optical_phonon_meV": 108}, "masses_of_one_band_and_valley_in_HSE06": {"electron": {"density_of_states": 0.38, "harmonic_mean": 0.38}, "hole": {"density_of_states": 2.1, "harmonic_mean": 0.9}}}, "notes_on_the_results": {"notes_with_values_in_HSE06_unless_they_name_another_method": ["The search for starts, in HSE06 or r²SCAN, met a state well under its own lowest W_i(+6), at this charge or another, in which the host had rearranged further or another defect had formed. That state wasn't taken as a start.", "This W_i(+5) lies 2.65 eV above the lowest that was found at that charge, which is no longer the defect as it's named. The level between the two charges' lowest states is at -2.42 eV from the valence band's edge.", "W_i(+5) is never the lowest charge among the forms that keep its name (a negative U), by at least 0.07 eV: +6 and +4 are equal at 0.16 eV from the valence band's edge.", "The search for starts, in HSE06 or r²SCAN, met a state well under its own lowest W_i(+5), at this charge or another, in which the host had rearranged further or another defect had formed. That state wasn't taken as a start.", "In HSE06, DD-r²SCAN, HISS and r²SCAN the charge correction of W_i(+6) is large or fits poorly, so the level is less sure.", "In HSE06, DD-r²SCAN, HISS and r²SCAN the charge correction of W_i(+5) is large or fits poorly, so the level is less sure.", "In r²SCAN the level lies outside the gap, so one of the two charges would give up its carrier to a band."]}, "run_times": ["HSE06 relaxation and search for lower electronic states in our DFT code, 3 runs (191 atoms): 19 to 37 s each on one H100.", "HSE06 in our DFT code: both charges' relaxations, the points of both curves, and the searches for lower electronic states (191 atoms): 154 s on one H100.", "HSE06 relaxation of the perfect supercell, and band edges in the primitive cell, in our DFT code (190 atoms): 22 s on one H200.", "HSE06 electron–phonon couplings with the band edges in our DFT code (191 atoms): 118 s on one H100.", "DD-r²SCAN in our DFT code: both charges' relaxations, the points of both curves, and the searches for lower electronic states (191 atoms): 215 s on one H100.", "DD-r²SCAN relaxation of the perfect supercell, and band edges in the primitive cell, in our DFT code (190 atoms): 14 s on one H200.", "HISS in our DFT code: both charges' relaxations, the points of both curves, and the searches for lower electronic states (191 atoms): 199 s on one H100.", "HISS relaxation of the perfect supercell, and band edges in the primitive cell, in our DFT code (190 atoms): 28 s on one H200.", "r²SCAN in our DFT code: both charges' relaxations, the points of both curves, and the searches for lower electronic states (191 atoms): 705 s on 32 vCPUs (AMD EPYC 9755).", "r²SCAN relaxation of the perfect supercell, and band edges in the primitive cell, in our DFT code (190 atoms): 12 s on 32 vCPUs (AMD EPYC)."]}